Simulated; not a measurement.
{"formula": "Cs2Cd2SnTe4", "space_group": "C2/m", "property": "relaxed structure and formation energy", "method": {"name": "r²SCAN+rVV10", "program": "dft"}, "notes": ["A learned potential took the relaxation's first steps, and DFT finished it. No distortion of lower symmetry was looked for, except any that an order of spins or orbitals brings, so the crystal may be unstable against one.", "The values with spin–orbit coupling rest on a further run, with no atom moved. All the others leave it out.", "The hull is built from a list of measured and predicted phases of these elements, in the same method. Most of those were relaxed by a learned potential and then loosely by DFT, which in a few left the potential's cell as it was.", "A label such as Te1 counts that element's sites, in the structure's order.", "The formation energy is relative to bcc Cs, hcp Cd, grey Sn and trigonal Te.", "Our list of phases has no other structure of this formula, so none was compared.", "Without spin–orbit coupling, a narrow gap in r²SCAN+rVV10 of a compound of Sb, Te, Hg or Tl can be too wide as well as too narrow."], "values": {"formation_energy_eV_per_atom": -0.789, "energy_above_hull_meV_per_atom": 19, "cohesive_energy_eV_per_atom": 2.76, "band_gap_eV": 1.11, "gap_is_direct": false, "least_direct_gap_eV": 1.45, "density_g_per_cm3": 5.49, "volume_Å3_per_atom": 37.65, "magnetic_order": "none", "formation_energy_with_spin_orbit_eV_per_atom": -0.781, "band_gap_with_spin_orbit_eV": 1.07, "least_direct_gap_with_spin_orbit_eV": 1.42, "dimensions_of_bonding": 3, "is_polar": false, "nearest_neighbours_Å": {"Cd–Te": 2.76, "Sn–Te": 3.22, "Cs–Te": 3.86}, "neighbours": {"Cs": "7 Te at 3.86 to 3.95 Å", "Cd": "4 Te (1 at 2.76, 2 at 2.89 and 1 at 2.96 Å) and 2 Cd at 3.56 Å [CdTe₄ tetrahedron, angles 105 to 114°]", "Sn": "6 Te (4 at 3.22 and 2 at 3.30 Å) [SnTe₆ octahedron]", "Te1": "3 Cd (2 at 2.89 and 1 at 2.96 Å), 1 Sn at 3.30 Å and 3 Cs (2 at 3.92 and 1 at 3.95 Å)", "Te2": "1 Cd at 2.76 Å, 2 Sn at 3.22 Å and 4 Cs (2 at 3.86 and 2 at 3.88 Å)"}, "shortest_distances_of_other_pairs_Å": {"Cd–Sn": 3.79}, "lowest_mixture_of_other_formulas": [{"formula": "Cs2Cd3Te4", "space_group": "Ibam", "share_of_atoms": 0.667, "formation_energy_eV_per_atom": -0.872, "structure_is_from": "the Materials Project"}, {"formula": "Cs3SnTe3", "space_group": "C2/c", "share_of_atoms": 0.173, "formation_energy_eV_per_atom": -1.072, "structure_is_from": "the Materials Project"}, {"formula": "SnTe", "space_group": "Fm-3m", "share_of_atoms": 0.148, "formation_energy_eV_per_atom": -0.283, "structure_is_from": "the Materials Project"}, {"formula": "Sn", "share_of_atoms": 0.012}], "energy_above_that_mixture_meV_per_atom": 19}, "structure": {"cell": {"a": 17.202, "b": 4.672, "c": 8.894, "beta": 108.55}, "sites": [["Cs", "4i", 0.129, 0, 0.5559], ["Cd", "4i", 0.3313, 0, 0.0256], ["Sn", "2a", 0, 0, 0], ["Te", "4i", 0.2001, 0, 0.1752], ["Te", "4i", 0.4877, 0, 0.241]], "relaxed_in": "r²SCAN+rVV10", "before_relaxation": {"source": "a calculated one from the Alexandria database", "space_group": "C2/m", "cell": {"a": 17.509, "b": 4.746, "c": 9.035, "beta": 108.47}, "sites": [["Cs", "4i", 0.1287, 0, 0.5561], ["Cd", "4i", 0.3315, 0, 0.0257], ["Sn", "2a", 0, 0, 0], ["Te", "4i", 0.1997, 0, 0.173], ["Te", "4i", 0.487, 0, 0.2391]]}}, "notes_on_the_results": {"notes": ["Through its 4 Te, Cd shares edges with 2 Cd and 2 Sn, and corners with 2 Cd (Cd–Te–Cd 108°) and 1 Sn. Through its 6 Te, Sn shares edges with 4 Cd and 2 Sn, and corners with 2 Cd. That count leaves out Cs.", "No moments survive from a start with parallel spins.", "The band gap is indirect, from a point near k = (1, 0.22, −0.5) to the zone-boundary point k = (0, 0, 0.5). The least direct gap lies at a point near k = (0, 0.16, 0.5). Here k is in the reciprocal axes of the conventional cell."], "on_the_method": {"known_error": "On compounds with a large volume per atom in our tests, it missed measured formation enthalpies by 0.06 eV per atom and volumes by 1.7% on average. Its competing phases and elements may have used any of our builds. Put on one zero, their energies agreed within 0.13 meV per atom in nine of ten, but about one magnetic run in fifty ended in another state."}}, "run_times": {"relaxation_and_ground_state": ["The learned potential PET-MAD, first guess at the structure, which DFT may not use (9 atoms): 14 s on 4 vCPUs (AMD EPYC).", "r²SCAN+rVV10 single point, 2 runs (9 atoms): 8 s (24 k-points) and 18 s (36 k-points, spin-polarised) on 4 vCPUs (Intel Xeon).", "r²SCAN+rVV10 relaxation, 2 runs (9 atoms): 8 s (36 k-points, 6 steps) and 12 s (135 k-points, 2 steps) on 16 vCPUs.", "r²SCAN+rVV10 single point with band energies (9 atoms, 36 k-points, bands at 65 k-points): 13 s on 16 vCPUs (Intel Xeon).", "r²SCAN+rVV10 single point with band energies (9 atoms, 36 k-points, bands at 22 k-points): 14 s on 4 vCPUs (Intel Xeon).", "r²SCAN+rVV10+SOC single point with band energies (9 atoms, 24 k-points, bands at 12 k-points): 9 s on 16 vCPUs (AMD EPYC).", "Together these used 15 vCPU-minutes."]}}